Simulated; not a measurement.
{"material": "amorphous Nb₀.₈Hf₀.₂O₂.₄ on InAs", "family": "amorphous insulators on silicon, germanium and other cubic channels", "design": {"channel": "InAs", "host": "Nb", "guest": "Hf", "share": 0.2, "nitrogen": 0}, "what": "one periodic stack of amorphous Nb₀.₈Hf₀.₂O₂.₄ and InAs(001), with two interfaces", "formula": "Hf9In48Nb36As40O120", "method": "A stack is periodic, with two abrupt interfaces on InAs(001), and has no native oxide, interlayer, hydrogen or fixed charge. Both of the channel's faces end in In. The insulator has just enough extra anions to take the electrons of the faces' cut bonds. The insulator was melted and quenched between the faces by the learned potential PET-MAD, with every mass set to 25 u, under restraints that keep the channel whole, its back bonds free of anions, the anions apart and the film unpolarised. Then r²SCAN relaxed it for up to about eight steps at one k-point, with the channel's inner planes held, and lined up the two sides by the potentials at their atoms. The insulator's edges are medians over 6 cells of the glass alone, which PET-MAD quenched and r²SCAN relaxed. They are from PBE0 with 1/ε∞ of exact exchange, in one snapshot of PET-MAD's zero-point and 300 K vibrations. The channel's edges are HSE06's at r²SCAN's lattice, with the valence edge raised as spin–orbit coupling raises r²SCAN's. The code is our DFT code, but for the channel's lattice and spin–orbit shift and the glass's ε∞, which are VASP's.", "check_against_measurements": {"summary": "This method failed its check, against internal photoemission from one group on 12 channels and photoemission from seven groups on silicon. Between channels, a change in the insulator's conduction edge over the channel's valence edge was 0.68 eV off (root mean square), where 0.5 was allowed and predicting no change gives 0.70. A change of insulator was 0.69 eV off for electrons, against 0.64, and 0.87 for holes, against 0.92. Without silica, both were about twice as far off as predicting no change. Against internal photoemission, the conduction edges of insulators other than silica lay 0.5 eV too low on silicon, on average, and 0.5 eV too high on germanium. Barriers for holes were 0.7 eV too high on average, and Al₂O₃'s and HfO₂'s on silicon 0.9 to 2.3 eV too high. Nine of the alloy channels weren't compared, SiGe among them. The channel's gap, which the barrier for electrons subtracts, is unchecked, as are the density, the permittivity and the bonds.", "properties": {}}, "caveats": ["The potential feels no long-range field, and it sets where the ions near the interface end up, and so the interface's dipole. Melting eight pairs again in r²SCAN moved their mean barriers by up to 0.7 eV, and the standard errors leave that out.", "A stack has a gap if r²SCAN gives it over 0.3 eV at its one k-point. The others are averaged in, and the mean is unsound if they are the majority.", "By our own rule, a cell is partly crystallised if its cations' strongest Bragg peak is over half a perfect crystal's. Glassy ones have 0.15 to 0.4 of it, and some lie between.", "The hybrid's gaps of these glasses can miss those of real films by about 2 eV either way. Silica's is 9.9 eV against a measured 8.9 (Afanas'ev and Stesmans, 2000)."], "this_stack": {"electron_barrier_ev": 1.829, "hole_barrier_ev": 3.075, "r2scan_gap_at_one_k_point_ev": 1.128}, "mean_of_all_stacks": {"electron_barrier_ev": 2.033, "hole_barrier_ev": 2.87, "percent_with_a_gap": 100.0}, "partly_crystallised": false, "strongest_bragg_peak_of_the_cations": 0.188, "mean_atom_of_the_channel_faces": {"bonds_to_insulator_anions": 2.625, "bonds_to_insulator_cations": 0.0, "bonds_along_the_face": 0.0, "share_with_under_four_bonds": 0.062}, "largest_force_left_ev_angstrom": 0.656, "quench_ps": 13.8, "structure_from_learned_potential": {"lattice_angstrom": [[12.219, 0.0, 0.0], [0.0, 12.219, 0.0], [0.0, 0.0, 37.852]], "sites_fractional": [["In", 0.0104, 0.9864, 0.4169], ["In", 0.2351, 0.2343, 0.4027], ["In", 0.0135, 0.5315, 0.3999], ["In", 0.2243, 0.7623, 0.4127], ["In", 0.5029, 0.022, 0.4132], ["In", 0.7287, 0.2537, 0.4061], ["In", 0.5079, 0.4904, 0.397], ["In", 0.7459, 0.7594, 0.3966], ["As", 0.1189, 0.3762, 0.3652], ["As", 0.3771, 0.1264, 0.3634], ["As", 0.1212, 0.8797, 0.3644], ["As", 0.3652, 0.6287, 0.3687], ["As", 0.6271, 0.3659, 0.3568], ["As", 0.8776, 0.1235, 0.3734], ["As", 0.6101, 0.8878, 0.3647], ["As", 0.8729, 0.6302, 0.3586], ["In", 0.9917, 0.2456, 0.3256], ["In", 0.2515, 0.0005, 0.3236], ["In", 0.004, 0.7557, 0.3218], ["In", 0.2524, 0.5013, 0.3245], ["In", 0.4946, 0.2447, 0.3207], ["In", 0.7526, 0.003, 0.3262], ["In", 0.4947, 0.7472, 0.3249], ["In", 0.7505, 0.4993, 0.3209], ["As", 0.125, 0.125, 0.2824], ["As", 0.375, 0.375, 0.2824], ["As", 0.125, 0.625, 0.2824], ["As", 0.375, 0.875, 0.2824], ["As", 0.625, 0.125, 0.2824], ["As", 0.875, 0.375, 0.2824], ["As", 0.625, 0.625, 0.2824], ["As", 0.875, 0.875, 0.2824], ["In", 0.0, 0.0, 0.2421], ["In", 0.25, 0.25, 0.2421], ["In", 0.0, 0.5, 0.2421], ["In", 0.25, 0.75, 0.2421], ["In", 0.5, 0.0, 0.2421], ["In", 0.75, 0.25, 0.2421], ["In", 0.5, 0.5, 0.2421], ["In", 0.75, 0.75, 0.2421], ["As", 0.125, 0.375, 0.2018], ["As", 0.375, 0.125, 0.2018], ["As", 0.125, 0.875, 0.2018], ["As", 0.375, 0.625, 0.2018], ["As", 0.625, 0.375, 0.2018], ["As", 0.875, 0.125, 0.2018], ["As", 0.625, 0.875, 0.2018], ["As", 0.875, 0.625, 0.2018], ["In", 0.0, 0.25, 0.1614], ["In", 0.25, 0.0, 0.1614], ["In", 0.0, 0.75, 0.1614], ["In", 0.25, 0.5, 0.1614], ["In", 0.5, 0.25, 0.1614], ["In", 0.75, 0.0, 0.1614], ["In", 0.5, 0.75, 0.1614], ["In", 0.75, 0.5, 0.1614], ["As", 0.125, 0.125, 0.121], ["As", 0.375, 0.375, 0.121], ["As", 0.125, 0.625, 0.121], ["As", 0.375, 0.875, 0.121], ["As", 0.625, 0.125, 0.121], ["As", 0.875, 0.375, 0.121], ["As", 0.625, 0.625, 0.121], ["As", 0.875, 0.875, 0.121], ["In", 0.0025, 0.9934, 0.0821], ["In", 0.2475, 0.2527, 0.0807], ["In", 0.0016, 0.4989, 0.08], ["In", 0.2491, 0.7534, 0.0805], ["In", 0.4967, 0.9981, 0.0803], ["In", 0.7496, 0.2502, 0.0834], ["In", 0.4974, 0.5056, 0.0812], ["In", 0.7478, 0.7532, 0.0794], ["As", 0.1164, 0.3662, 0.0367], ["As", 0.3689, 0.128, 0.0406], ["As", 0.1194, 0.8694, 0.0385], ["As", 0.3708, 0.6276, 0.0403], ["As", 0.6138, 0.3657, 0.0453], ["As", 0.8686, 0.1151, 0.0463], ["As", 0.6047, 0.8599, 0.0393], ["As", 0.8858, 0.6312, 0.0389], ["In", 0.9712, 0.2414, 0.0013], ["In", 0.2078, 0.0332, 0.0034], ["In", 0.0303, 0.7294, 0.9913], ["In", 0.2579, 0.4879, 0.0013], ["In", 0.501, 0.2396, 0.9972], ["In", 0.7128, 0.0161, 0.0092], ["In", 0.4686, 0.7379, 0.988], ["In", 0.7681, 0.472, 0.0139], ["O", 0.5913, 0.3485, 0.9588], ["O", 0.1202, 0.4631, 0.4799], ["O", 0.0782, 0.8328, 0.7195], ["Nb", 0.4215, 0.9883, 0.9423], ["Nb", 0.3886, 0.1374, 0.6184], ["O", 0.2036, 0.0856, 0.8123], ["O", 0.527, 0.9237, 0.5249], ["O", 0.052, 0.4022, 0.748], ["O", 0.9206, 0.2204, 0.7073], ["Nb", 0.0599, 0.0584, 0.8106], ["O", 0.9147, 0.8778, 0.9083], ["O", 0.5109, 0.8843, 0.963], ["Nb", 0.5992, 0.8368, 0.4912], ["Nb", 0.0624, 0.6128, 0.4816], ["O", 0.3741, 0.0877, 0.5727], ["O", 0.9904, 0.947, 0.9749], ["O", 0.5248, 0.9278, 0.6573], ["O", 0.4699, 0.5415, 0.7299], ["O", 0.573, 0.5453, 0.6688], ["Nb", 0.8953, 0.995, 0.9435], ["O", 0.1692, 0.3185, 0.5234], ["O", 0.2712, 0.8958, 0.8433], ["Nb", 0.3534, 0.6759, 0.4975], ["O", 0.168, 0.2462, 0.6954], ["O", 0.6904, 0.9436, 0.7034], ["Nb", 0.2723, 0.3788, 0.4915], ["O", 0.0939, 0.7374, 0.9304], ["O", 0.5755, 0.9097, 0.4512], ["Nb", 0.2589, 0.0017, 0.4552], ["Nb", 0.101, 0.5357, 0.7721], ["Nb", 0.3168, 0.0343, 0.8569], ["O", 0.1521, 0.6091, 0.9774], ["O", 0.5071, 0.4795, 0.7926], ["O", 0.7114, 0.6209, 0.8006], ["O", 0.8178, 0.0114, 0.8514], ["O", 0.9678, 0.3784, 0.6658], ["O", 0.7551, 0.3798, 0.4446], ["Nb", 0.4811, 0.4631, 0.9509], ["O", 0.3015, 0.2003, 0.8629], ["O", 0.2018, 0.0578, 0.8966], ["Nb", 0.3946, 0.8718, 0.6428], ["O", 0.7141, 0.556, 0.727], ["O", 0.3324, 0.7171, 0.4526], ["O", 0.3544, 0.9306, 0.4251], ["Nb", 0.0346, 0.4278, 0.8805], ["O", 0.3487, 0.4863, 0.6551], ["O", 0.1476, 0.4479, 0.6801], ["O", 0.523, 0.3074, 0.8468], ["Nb", 0.7431, 0.2552, 0.9503], ["O", 0.2628, 0.3329, 0.4459], ["Nb", 0.7996, 0.241, 0.6719], ["O", 0.0457, 0.9439, 0.8425], ["O", 0.985, 0.3611, 0.5667], ["O", 0.107, 0.6406, 0.4315], ["O", 0.7625, 0.9568, 0.9608], ["O", 0.9216, 0.3193, 0.8825], ["Nb", 0.0147, 0.5354, 0.6561], ["Nb", 0.4976, 0.2464, 0.464], ["O", 0.8939, 0.7081, 0.956], ["O", 0.1081, 0.4442, 0.8377], ["O", 0.7511, 0.1665, 0.9103], ["Nb", 0.2737, 0.3562, 0.674], ["O", 0.7881, 0.093, 0.6514], ["Nb", 0.1108, 0.1555, 0.9182], ["O", 0.9894, 0.998, 0.7685], ["O", 0.4174, 0.9886, 0.8916], ["Nb", 0.7173, 0.7991, 0.7138], ["O", 0.7439, 0.3857, 0.9155], ["Nb", 0.183, 0.7366, 0.6954], ["O", 0.9647, 0.7417, 0.488], ["O", 0.3385, 0.7844, 0.5319], ["O", 0.3819, 0.8748, 0.5951], ["Nb", 0.9482, 0.7016, 0.9113], ["O", 0.753, 0.2736, 0.8437], ["Nb", 0.0217, 0.3884, 0.5204], ["Hf", 0.8964, 0.8719, 0.8542], ["Hf", 0.8526, 0.1614, 0.8661], ["O", 0.1824, 0.5014, 0.8966], ["O", 0.1813, 0.6681, 0.5026], ["O", 0.9741, 0.5252, 0.6112], ["O", 0.1127, 0.6629, 0.6594], ["O", 0.0268, 0.7452, 0.8634], ["O", 0.7593, 0.5148, 0.6256], ["O", 0.6641, 0.1943, 0.6923], ["O", 0.7528, 0.3896, 0.6851], ["O", 0.8366, 0.3501, 0.9822], ["O", 0.3312, 0.0294, 0.6452], ["Nb", 0.4308, 0.5899, 0.6788], ["O", 0.7483, 0.8612, 0.5034], ["Nb", 0.7701, 0.4032, 0.868], ["O", 0.308, 0.6582, 0.7074], ["O", 0.3116, 0.2689, 0.6351], ["O", 0.2623, 0.8449, 0.6728], ["O", 0.9723, 0.5871, 0.7909], ["O", 0.1209, 0.1491, 0.9683], ["O", 0.8969, 0.5814, 0.6807], ["O", 0.6653, 0.169, 0.9852], ["Nb", 0.2317, 0.6501, 0.9313], ["O", 0.7492, 0.7161, 0.4525], ["O", 0.6534, 0.5687, 0.4134], ["O", 0.3382, 0.4042, 0.8417], ["O", 0.3273, 0.5271, 0.9484], ["Hf", 0.6421, 0.0553, 0.6665], ["O", 0.1881, 0.6234, 0.8149], ["O", 0.7196, 0.7136, 0.675], ["O", 0.8565, 0.7967, 0.7364], ["O", 0.4003, 0.1256, 0.4525], ["O", 0.83, 0.717, 0.8718], ["O", 0.7113, 0.5166, 0.4942], ["O", 0.8885, 0.7992, 0.8058], ["O", 0.8116, 0.2878, 0.6246], ["O", 0.3404, 0.5192, 0.5024], ["O", 0.2867, 0.9966, 0.5045], ["O", 0.9742, 0.099, 0.9039], ["O", 0.3994, 0.3815, 0.9875], ["Nb", 0.2509, 0.5344, 0.8522], ["O", 0.333, 0.7415, 0.9486], ["O", 0.4048, 0.5921, 0.848], ["O", 0.4911, 0.3734, 0.4382], ["Nb", 0.9885, 0.8462, 0.7595], ["Nb", 0.7324, 0.5376, 0.6731], ["Hf", 0.1615, 0.7769, 0.838], ["Nb", 0.4972, 0.4703, 0.8502], ["O", 0.9397, 0.9753, 0.4692], ["O", 0.5154, 0.7061, 0.4958], ["Nb", 0.7575, 0.5491, 0.4492], ["O", 0.1031, 0.8054, 0.7891], ["O", 0.3909, 0.2851, 0.7799], ["O", 0.3964, 0.2931, 0.5022], ["O", 0.8847, 0.4965, 0.8503], ["O", 0.4827, 0.4594, 0.9006], ["O", 0.6194, 0.2542, 0.4951], ["O", 0.243, 0.6839, 0.8787], ["O", 0.2623, 0.4782, 0.7716], ["Hf", 0.8466, 0.4102, 0.5935], ["O", 0.1146, 0.6266, 0.7361], ["O", 0.6041, 0.7506, 0.7439], ["O", 0.7553, 0.3846, 0.5527], ["O", 0.2866, 0.9657, 0.9611], ["O", 0.4329, 0.7183, 0.6523], ["Hf", 0.8502, 0.6415, 0.8223], ["O", 0.6506, 0.4959, 0.8549], ["O", 0.877, 0.8521, 0.419], ["Hf", 0.6099, 0.5956, 0.7608], ["O", 0.5319, 0.1368, 0.6322], ["Hf", 0.7448, 0.3554, 0.5017], ["O", 0.9801, 0.5377, 0.5206], ["Nb", 0.4006, 0.2421, 0.8284], ["Nb", 0.0386, 0.3197, 0.7052], ["O", 0.9133, 0.5461, 0.4461], ["O", 0.162, 0.1055, 0.432], ["Nb", 0.3939, 0.4272, 0.7588], ["O", 0.9767, 0.5467, 0.9084], ["Hf", 0.3783, 0.9397, 0.5439], ["O", 0.366, 0.3541, 0.7128], ["O", 0.8789, 0.1588, 0.9619], ["O", 0.1538, 0.8924, 0.4487], ["O", 0.5432, 0.5881, 0.9689], ["O", 0.9069, 0.3164, 0.4983], ["Nb", 0.8689, 0.8431, 0.47], ["O", 0.9834, 0.1709, 0.8302], ["O", 0.1132, 0.3011, 0.9057], ["O", 0.4574, 0.1248, 0.957], ["O", 0.4287, 0.0884, 0.8256], ["O", 0.5987, 0.1642, 0.4289]]}, "structure_after_r2scan": {"lattice_angstrom": [[12.219, 0.0, 0.0], [0.0, 12.219, 0.0], [0.0, 0.0, 37.852]], "sites_fractional": [["In", 0.0363, 0.0057, 0.4157], ["In", 0.2426, 0.2397, 0.3999], ["In", 0.0176, 0.5398, 0.3999], ["In", 0.2336, 0.7709, 0.4132], ["In", 0.5128, 0.0216, 0.4106], ["In", 0.734, 0.2578, 0.405], ["In", 0.5152, 0.4955, 0.3964], ["In", 0.7388, 0.7566, 0.3991], ["As", 0.118, 0.3801, 0.3648], ["As", 0.3828, 0.1279, 0.3622], ["As", 0.1258, 0.8821, 0.3641], ["As", 0.3681, 0.63, 0.3688], ["As", 0.6319, 0.3699, 0.3561], ["As", 0.8836, 0.1258, 0.3733], ["As", 0.6138, 0.8866, 0.3631], ["As", 0.8738, 0.6365, 0.3595], ["In", 0.9931, 0.2475, 0.3253], ["In", 0.2543, 0.0029, 0.3235], ["In", 0.0055, 0.7583, 0.3221], ["In", 0.254, 0.5028, 0.3248], ["In", 0.4981, 0.2485, 0.3205], ["In", 0.7568, 0.0048, 0.3264], ["In", 0.4949, 0.7469, 0.3247], ["In", 0.7557, 0.5041, 0.3211], ["As", 0.125, 0.125, 0.2824], ["As", 0.375, 0.375, 0.2824], ["As", 0.125, 0.625, 0.2824], ["As", 0.375, 0.875, 0.2824], ["As", 0.625, 0.125, 0.2824], ["As", 0.875, 0.375, 0.2824], ["As", 0.625, 0.625, 0.2824], ["As", 0.875, 0.875, 0.2824], ["In", 0.0, 0.0, 0.2421], ["In", 0.25, 0.25, 0.2421], ["In", 0.0, 0.5, 0.2421], ["In", 0.25, 0.75, 0.2421], ["In", 0.5, 0.0, 0.2421], ["In", 0.75, 0.25, 0.2421], ["In", 0.5, 0.5, 0.2421], ["In", 0.75, 0.75, 0.2421], ["As", 0.125, 0.375, 0.2018], ["As", 0.375, 0.125, 0.2018], ["As", 0.125, 0.875, 0.2018], ["As", 0.375, 0.625, 0.2018], ["As", 0.625, 0.375, 0.2018], ["As", 0.875, 0.125, 0.2018], ["As", 0.625, 0.875, 0.2018], ["As", 0.875, 0.625, 0.2018], ["In", 0.0, 0.25, 0.1614], ["In", 0.25, 0.0, 0.1614], ["In", 0.0, 0.75, 0.1614], ["In", 0.25, 0.5, 0.1614], ["In", 0.5, 0.25, 0.1614], ["In", 0.75, 0.0, 0.1614], ["In", 0.5, 0.75, 0.1614], ["In", 0.75, 0.5, 0.1614], ["As", 0.125, 0.125, 0.121], ["As", 0.375, 0.375, 0.121], ["As", 0.125, 0.625, 0.121], ["As", 0.375, 0.875, 0.121], ["As", 0.625, 0.125, 0.121], ["As", 0.875, 0.375, 0.121], ["As", 0.625, 0.625, 0.121], ["As", 0.875, 0.875, 0.121], ["In", 0.009, 0.9884, 0.0809], ["In", 0.2523, 0.2477, 0.0797], ["In", 0.0023, 0.4976, 0.08], ["In", 0.2539, 0.7494, 0.0798], ["In", 0.4969, 0.9975, 0.0789], ["In", 0.751, 0.2484, 0.0835], ["In", 0.4996, 0.5011, 0.0811], ["In", 0.75, 0.7524, 0.0796], ["As", 0.1276, 0.3731, 0.0356], ["As", 0.3722, 0.1262, 0.0372], ["As", 0.134, 0.8706, 0.0366], ["As", 0.3825, 0.6274, 0.0387], ["As", 0.6144, 0.3593, 0.044], ["As", 0.8749, 0.1181, 0.0465], ["As", 0.6155, 0.8632, 0.0373], ["As", 0.8836, 0.6264, 0.0375], ["In", 0.9663, 0.2638, 0.0059], ["In", 0.2215, 0.0325, 0.9941], ["In", 0.0459, 0.7114, 0.9969], ["In", 0.2752, 0.4862, 0.9983], ["In", 0.5161, 0.2314, 0.9945], ["In", 0.7347, 0.0126, 0.0059], ["In", 0.4957, 0.7326, 0.9872], ["In", 0.7486, 0.4827, 0.0101], ["O", 0.6057, 0.3407, 0.9554], ["O", 0.1266, 0.4686, 0.4769], ["O", 0.104, 0.8375, 0.717], ["Nb", 0.4507, 0.9735, 0.9401], ["Nb", 0.4258, 0.1392, 0.6163], ["O", 0.2373, 0.0988, 0.8085], ["O", 0.5516, 0.9064, 0.5223], ["O", 0.0822, 0.4085, 0.7476], ["O", 0.9572, 0.221, 0.7071], ["Nb", 0.0941, 0.0715, 0.8075], ["O", 0.96, 0.9038, 0.9064], ["O", 0.5466, 0.8706, 0.9576], ["Nb", 0.6225, 0.8241, 0.4854], ["Nb", 0.0713, 0.6232, 0.4814], ["O", 0.4116, 0.0841, 0.5715], ["O", 0.0611, 0.0072, 0.9706], ["O", 0.5577, 0.9337, 0.6567], ["O", 0.4993, 0.5521, 0.7305], ["O", 0.5986, 0.544, 0.6684], ["Nb", 0.9482, 0.0272, 0.9416], ["O", 0.1742, 0.3156, 0.5171], ["O", 0.3176, 0.8966, 0.8325], ["Nb", 0.3681, 0.6758, 0.4963], ["O", 0.2041, 0.2504, 0.6958], ["O", 0.7268, 0.9452, 0.7011], ["Nb", 0.2787, 0.3831, 0.4869], ["O", 0.1309, 0.7533, 0.925], ["O", 0.5816, 0.903, 0.4483], ["Nb", 0.2795, 0.0066, 0.4545], ["Nb", 0.1273, 0.5441, 0.7716], ["Nb", 0.3497, 0.0271, 0.8542], ["O", 0.1711, 0.6123, 0.973], ["O", 0.5376, 0.4862, 0.7921], ["O", 0.7452, 0.6359, 0.8], ["O", 0.8627, 0.032, 0.8462], ["O", 0.9941, 0.3745, 0.666], ["O", 0.7579, 0.3872, 0.4436], ["Nb", 0.4995, 0.4597, 0.9504], ["O", 0.3201, 0.205, 0.866], ["O", 0.2277, 0.0384, 0.8858], ["Nb", 0.4284, 0.8752, 0.6425], ["O", 0.7413, 0.5621, 0.7269], ["O", 0.3417, 0.7204, 0.452], ["O", 0.3633, 0.9314, 0.4219], ["Nb", 0.0621, 0.4483, 0.877], ["O", 0.3729, 0.4943, 0.6543], ["O", 0.175, 0.4454, 0.6782], ["O", 0.544, 0.3148, 0.8455], ["Nb", 0.7634, 0.2572, 0.9482], ["O", 0.2765, 0.3479, 0.4403], ["Nb", 0.837, 0.2474, 0.6711], ["O", 0.0841, 0.9521, 0.8382], ["O", 0.0009, 0.3642, 0.5635], ["O", 0.1135, 0.6469, 0.4306], ["O", 0.8307, 0.9684, 0.9634], ["O", 0.9488, 0.3393, 0.8818], ["Nb", 0.0422, 0.5338, 0.655], ["Nb", 0.5077, 0.2482, 0.4623], ["O", 0.9321, 0.7266, 0.9553], ["O", 0.1337, 0.467, 0.8337], ["O", 0.7935, 0.1665, 0.9086], ["Nb", 0.3076, 0.3598, 0.6731], ["O", 0.825, 0.0999, 0.6501], ["Nb", 0.1742, 0.1749, 0.9049], ["O", 0.0244, 0.0097, 0.7653], ["O", 0.4479, 0.9819, 0.8888], ["Nb", 0.7469, 0.8007, 0.7128], ["O", 0.7615, 0.3869, 0.9129], ["Nb", 0.2082, 0.7406, 0.6934], ["O", 0.9763, 0.752, 0.4848], ["O", 0.3569, 0.781, 0.532], ["O", 0.4207, 0.8719, 0.595], ["Nb", 0.9833, 0.7234, 0.9102], ["O", 0.7883, 0.2833, 0.8419], ["Nb", 0.0313, 0.3913, 0.5167], ["Hf", 0.9327, 0.8901, 0.8528], ["Hf", 0.8957, 0.1775, 0.865], ["O", 0.2142, 0.5208, 0.8931], ["O", 0.1923, 0.6724, 0.5021], ["O", 0.9994, 0.5234, 0.6105], ["O", 0.1386, 0.6627, 0.658], ["O", 0.0556, 0.7546, 0.8595], ["O", 0.7827, 0.5199, 0.6248], ["O", 0.7009, 0.1975, 0.6913], ["O", 0.7813, 0.3929, 0.6841], ["O", 0.8352, 0.3603, 0.9824], ["O", 0.3663, 0.0322, 0.6431], ["Nb", 0.4586, 0.5932, 0.6798], ["O", 0.7643, 0.885, 0.4989], ["Nb", 0.7987, 0.4118, 0.8667], ["O", 0.3331, 0.6637, 0.7066], ["O", 0.3509, 0.2713, 0.635], ["O", 0.2892, 0.8441, 0.6693], ["O", 0.9993, 0.6012, 0.7891], ["O", 0.2073, 0.1659, 0.9507], ["O", 0.924, 0.5796, 0.6792], ["O", 0.6885, 0.1638, 0.9802], ["Nb", 0.2556, 0.6562, 0.9289], ["O", 0.7378, 0.7207, 0.4568], ["O", 0.6588, 0.5787, 0.4128], ["O", 0.3616, 0.4161, 0.8411], ["O", 0.3506, 0.5272, 0.9469], ["Hf", 0.6795, 0.0604, 0.6653], ["O", 0.2209, 0.6404, 0.8112], ["O", 0.7486, 0.7156, 0.6738], ["O", 0.8861, 0.7993, 0.735], ["O", 0.409, 0.1273, 0.4491], ["O", 0.8619, 0.7398, 0.8714], ["O", 0.7196, 0.5176, 0.4955], ["O", 0.9183, 0.8166, 0.8042], ["O", 0.8394, 0.2936, 0.6237], ["O", 0.3491, 0.5191, 0.4995], ["O", 0.319, 0.992, 0.5027], ["O", 0.0242, 0.1271, 0.9014], ["O", 0.4138, 0.3735, 0.9839], ["Nb", 0.2833, 0.5542, 0.8489], ["O", 0.3667, 0.7365, 0.9457], ["O", 0.4382, 0.6027, 0.8453], ["O", 0.5062, 0.3745, 0.4368], ["Nb", 0.0162, 0.8569, 0.7576], ["Nb", 0.7581, 0.5406, 0.6725], ["Hf", 0.1925, 0.7912, 0.8347], ["Nb", 0.5253, 0.4768, 0.8501], ["O", 0.9595, 0.9914, 0.4651], ["O", 0.5263, 0.6998, 0.4924], ["Nb", 0.7606, 0.5503, 0.45], ["O", 0.131, 0.8117, 0.7854], ["O", 0.4105, 0.296, 0.7807], ["O", 0.399, 0.2916, 0.4979], ["O", 0.9114, 0.5116, 0.8491], ["O", 0.5075, 0.4658, 0.8997], ["O", 0.6281, 0.2574, 0.4939], ["O", 0.2763, 0.7002, 0.8748], ["O", 0.2912, 0.4902, 0.7707], ["Hf", 0.867, 0.4147, 0.5918], ["O", 0.1412, 0.6284, 0.734], ["O", 0.6314, 0.7564, 0.7426], ["O", 0.7687, 0.3843, 0.5529], ["O", 0.3172, 0.9472, 0.959], ["O", 0.4678, 0.7225, 0.6548], ["Hf", 0.8825, 0.6589, 0.8223], ["O", 0.6774, 0.5029, 0.8526], ["O", 0.8685, 0.8552, 0.4191], ["Hf", 0.6402, 0.6038, 0.7614], ["O", 0.569, 0.137, 0.63], ["Hf", 0.7533, 0.3579, 0.5021], ["O", 0.989, 0.5417, 0.5185], ["Nb", 0.4163, 0.2521, 0.8297], ["Nb", 0.073, 0.3221, 0.7054], ["O", 0.9138, 0.5569, 0.4453], ["O", 0.1762, 0.1116, 0.431], ["Nb", 0.4226, 0.4354, 0.7593], ["O", 0.0091, 0.5675, 0.9061], ["Hf", 0.4092, 0.9326, 0.5425], ["O", 0.3986, 0.3661, 0.7121], ["O", 0.9118, 0.1825, 0.9602], ["O", 0.1687, 0.902, 0.4481], ["O", 0.5724, 0.5759, 0.9717], ["O", 0.9138, 0.3209, 0.495], ["Nb", 0.8841, 0.8621, 0.4679], ["O", 0.0256, 0.1877, 0.8282], ["O", 0.1483, 0.3238, 0.895], ["O", 0.4857, 0.1088, 0.9556], ["O", 0.4554, 0.1044, 0.8252], ["O", 0.6071, 0.1636, 0.4272]]}, "definitions": "The barrier for holes is the channel's valence edge less the insulator's, and that for electrons is the insulator's conduction edge less the channel's. By our own rule, the glass's valence edge passes over one filled level for every 20 anions, which in oxides usually puts it 0.2 to 0.7 eV under the highest, and with nitrogen can put it further. Its conduction edge passes over up to as many empty levels that are spread over fewer than ten atoms.", "run_times": ["r²SCAN and HSE06 on the channel's crystal in our DFT code (8 atoms): 52 s on 16 vCPUs (AMD EPYC).", "melt, quench and vibrations of the glass with PET-MAD, 6 runs (102 atoms): 2,470 to 2,648 s each on 4 vCPUs (AMD EPYC).", "r²SCAN relaxation of the glass in our DFT code, 6 runs (102 atoms): 309 to 752 s each on 16 vCPUs (AMD EPYC, Intel Xeon).", "levels of the glass in our DFT code, once with HSE06 and twice with dielectric-dependent PBE0, 6 runs (102 atoms): 361 to 757 s each on 16 vCPUs (AMD EPYC, Intel Xeon).", "melt and quench of the insulator on the channel with PET-MAD, 10 runs (253 atoms): 1,070 to 1,550 s each on 16 vCPUs (AMD EPYC).", "r²SCAN relaxation of the stack in our DFT code, 10 runs (253 atoms): 475 to 1,030 s each on 16 vCPUs (AMD EPYC, Intel Xeon)."]}